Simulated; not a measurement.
{"formula": "NiIr2O6", "space_group": "P321", "property": "band gap", "method": {"name": "HSE06, without phonons or spin–orbit coupling", "program": "dft", "known_error": "In our tests HSE06 and r²SCAN disagreed on which magnets are half-metals, as on Co₂MnSi and Co₂FeSi, and we have no test of one spin's gap against measurement."}, "notes": ["HSE06 exaggerates a metal's splitting of the spins, and can make a half-metal of one that really has no such gap, or no moments.", "The calculation keeps the crystal's symmetry, so it could miss a gap that needs orbitals or charges to order, or atoms to pair.", "Spin–orbit coupling, which is left out, can open a gap in a partly filled 4d or 5d shell.", "An atomic sphere holds only a third to three quarters of a 4d or 5d ion's spin.", "The remaining notes are on the crystal's structure and ground state.", "The magnetic orders were compared without spin–orbit coupling, which is strong on Ir, and can change which is lowest.", "r²SCAN+U can choose the wrong magnetic order, or give one to a crystal that really has none."], "caution": "The crystal's structure or ground state is in some doubt; see the notes after the results.", "structure": {"cell": {"a": 8.576, "c": 4.277}, "sites": [["Ni", "1a", 0, 0, 0], ["Ni", "2d", "1/3", "2/3", 0.4949], ["Ir", "3e", 0.3463, 0, 0], ["Ir", "3f", 0.6803, 0, 0.5], ["O", "6g", 0.1039, 0.2223, 0.2415], ["O", "6g", 0.1105, 0.5695, 0.2488], ["O", "6g", 0.2161, 0.4434, 0.741]], "relaxed_in": "r²SCAN+U (U = 2.4 eV on Ni)", "starting_structure": "a calculated one from the Alexandria database"}, "values": {"band_gap_eV": 0.0, "gap_of_one_spin_eV": 2.9, "sizes_of_the_largest_moments_within_atomic_spheres_μB": {"Ni": 1.45, "Ir": 0.7, "O": 0.25}}, "ground_state": {"method": "r²SCAN+U", "program": "dft", "energy_above_hull_meV_per_atom": 77, "band_gap_eV": 0.0, "band_gap_with_spin_orbit_eV": 0.0, "magnetic_order": "ferrimagnetic"}, "notes_on_the_results": {"notes": ["It is a half-metal in HSE06: the majority spin has a gap of 2.90 eV, with the Fermi level about 0.5 eV above the gap's lower edge.", "In r²SCAN+U it isn't a half-metal.", "The remaining notes are on the crystal's structure and ground state.", "The crystal lies 77 meV per atom above another structure of this formula, one built by analogy with a form of NiSb₂O₆, in space group P4_2/mnm.", "The crystal comes out as a metal with its U, which suits insulators: a U favours moments, and an order of charges or orbitals that would open a gap can be missed.", "Spin–orbit coupling takes the ground state's density of states at the Fermi level from 0.45 to 0.61 per eV per atom. So large a change may come from a sharp peak, and is then unreliable."]}, "run_times": {"this_property": ["HSE06 single point with band energies, 2 runs (27 atoms, 84 k-points, bands at 10 k-points, spin-polarised): 11 to 13 min each on 32 vCPUs (AMD EPYC).", "PBEsol+U single point, 8 runs (27 atoms, 16 k-points, spin-polarised): 14 to 38 s each on 4 vCPUs (AMD EPYC), summing to 3.9 min.", "PBEsol+U search for the lowest filling of the orbitals (27 atoms, 16 k-points, spin-polarised, light settings): 32 s on 4 vCPUs (AMD EPYC).", "Together these used 13 vCPU-hours."]}}